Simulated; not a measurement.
{"formula": "CaAg2CoF6", "space_group": "P2_1/c", "property": "refractive index and optical absorption", "method": {"name": "r²SCAN+U by independent particles, moved to HSE06's gap, without excitons, local fields, phonons or spin–orbit coupling", "program": "dft", "known_error": "We have no test on magnets, and in our tests on 54 other crystals with direct gaps over 1.2 eV, it missed the refractive index measured below the gap by 3% on average."}, "notes": ["In a magnet one shift for all transitions is crude, and those within an ion's own shell, which colour many such crystals, are missing.", "The onsets share the error of HSE06's gap. In our tests on 44 magnetic insulators of 3d metals, HSE06 missed the measured gap, mostly an edge of absorption, by 0.7 eV on average, and was usually too wide.", "The remaining notes are on the crystal's structure and ground state.", "In our tests on five chlorides and bromides, the gap in r²SCAN with a U was up to 1.5 eV too narrow. We have tested no fluoride, whose gap may be several eV too narrow.", "r²SCAN+U can choose the wrong magnetic order, or give one to a crystal that really has none."], "caution": "The crystal's structure or ground state is in some doubt; see the notes after the results.", "values": {"refractive_index_at_long_wavelengths": 1.62, "electronic_permittivity": 2.62, "refractive_index_at_589_nm": 1.64, "birefringence_at_long_wavelengths": 0.004, "birefringence_at_589_nm": 0.005, "abbe_number": 48, "onset_of_direct_absorption_at_1_per_μm_eV": 4.28, "onset_above_band_gap_eV": 1.12, "onset_of_direct_absorption_at_10_per_μm_eV": 6.43, "direct_absorption_at_589_nm_per_μm": 0, "efficiency_of_an_ideal_solar_cell_0.5_μm_thick_by_direct_absorption_percent": 0.1}, "structure": {"cell": {"a": 5.751, "b": 5.867, "c": 9.953, "beta": 124.86}, "sites": [["Ag", "4e", 0.2677, 0.0496, 0.751], ["Ca", "2a", 0, 0, 0], ["Co", "2d", 0.5, 0, 0.5], ["F", "4e", 0.1528, 0.0417, 0.263], ["F", "4e", 0.2765, 0.6956, 0.0585], ["F", "4e", 0.3673, 0.2187, 0.0594]], "relaxed_in": "r²SCAN+U (U = 2.3 eV on Co)", "starting_structure": "a calculated one from the Alexandria database"}, "ground_state": {"method": "r²SCAN+U", "program": "dft", "energy_above_hull_meV_per_atom": 36, "magnetic_order": "ferromagnetic", "kind_of_order_is_decided_in_this_method": false}, "notes_on_the_results": {"notes": ["Every transition is moved up by 0.94 eV, which makes the least direct gap 3.21 eV, as in HSE06. The band gap in HSE06 is 3.16 eV, and without a phonon or the flip of a spin nothing is absorbed between the two.", "The transition across r²SCAN+U's least direct gap, at Γ, is forbidden or nearly so: its Kane energy 2|p|²/m is under 0.01 eV. The first transition at that point whose mean Kane energy is 1 eV or more lies 3.03 eV higher.", "Direct absorption that is under 1 per μm, but can still matter in a thick piece, begins at the least direct gap of 3.21 eV.", "Some polarisation reaches 1 per μm at 4.18 eV, and at 4.39 eV all of them do, a spread of 0.21 eV. The first polarisation lies along a and the last perpendicular to the ab plane, 88° apart.", "Up to 10 eV, the mean ε₂, smoothed by 0.1 eV, has a peak of 2.8 at 9.4 eV.", "Sunlight (AM1.5G) offers 1.2 mA/cm² above the band gap of 3.16 eV, of which a film 500 nm thick on a mirror, with no reflection at its front, absorbs 0.1 by direct transitions. With only the radiative loss of a perfect absorber with that gap, a film's efficiency would be 0.1%.", "The remaining notes are on the crystal's structure and ground state.", "The magnetic order is undecided, since the lowest states are too close to rank with confidence."]}, "run_times": {"this_property": ["HSE06 single point with band energies (20 atoms, 30 k-points, bands at 8 k-points, spin-polarised): 91 s on 16 vCPUs (AMD EPYC).", "r²SCAN+U single point with independent-particle optics (20 atoms, 150 k-points, 75-point k-mesh for the optics, 190 bands, k·p interpolation between the k-points, spin-polarised): 70 s on 16 vCPUs (AMD EPYC).", "r²SCAN+U single point with independent-particle optics (20 atoms, 150 k-points, 1 k-point for the optics, 49 empty bands, spin-polarised): 87 s on 16 vCPUs (AMD EPYC).", "Together these used 66 vCPU-minutes."]}}